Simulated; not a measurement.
{"material": "amorphous SiO₂/largely crystalline HfO₂ with an oxide layer of 75% Ce and 25% Gd", "family": "dipole layers between amorphous silica and largely crystalline hafnia", "design": {"dopant": "Ce", "codopant": "Gd", "share": 25}, "added_cations_1e14_per_cm2": {"Ce": 5.44, "Gd": 1.81}, "method": "Learned potentials made this structure. NEP89 quenched the two films, and PET-MAD relaxed them, and then, with every mass set to 25 u, melted the middle of the stack at 5000 K, held it at 3200 K for 4.5 ps, cooled it to 1400 K in 9 ps and then to 100 K, and relaxed it. r²SCAN in VASP at 420 eV (PAW, Γ point, dipole correction) then relaxed it for up to 12 steps, towards 0.12 eV/Å. Atoms tagged 0 stayed where the potentials put them, and those tagged 2 moved as one body. A threshold shift is the vacuum step of a blank, which is the same stack with a layer of HfO₂, less this stack's. The learned potential is poor for open 4f shells, so it melted Y in place of Gd, and only the DFT relaxation tells the two apart. There Gd is trivalent, with its 4f electrons held in the core, so their levels are left out of the gap. Our DFT code has no PAW file of Eu, Gd or Yb with 4f in the core, so VASP calculated these cells. The undoped ones are our DFT code's.", "check_against_measurements": "This method missed its check: for six elements, differences between mean shifts were 0.32 V off, where 0.25 was allowed and predicting no change gives 0.44. That supports a large change's direction, and not its size. The other quantities are unchecked. No measured shift was compared for Ce. Measured with Gd alone, in other stacks: about −0.35 V from a cap of unknown dose, though +0.11 V without the gate's silicon overlayer (Caraveo-Frescas et al., Applied Physics Letters, 2012).", "limits": "There is no silicon channel, gate metal or fixed charge, and the layer was put at the interface by hand. The potentials have no explicit long-range electrostatics. PET-MAD's energies favour large dipoles more than r²SCAN's do, so it probably exaggerates differences between layers. The slab's free faces can set its gap. The melt's height is fixed by an assumed volume for each oxide, which the added thickness mostly repeats.", "note": "This is one small glass. Its step scatters from glass to glass by 0.6 to 1.2 V, depending on the layer, so only the mean of many is a prediction. A state's shares are of its weight inside VASP's PAW spheres, and another division would give other shares.", "zero_of_the_shifts": "The blank only adds HfO₂ to HfO₂, which should shift nothing, yet its vacuum step lies 0.26 ± 0.05 V from that of the stack with no layer, for an unknown cause. So the zero of these shifts is unsure by about that much, and those from the blank were mostly more negative than the measured ones.", "threshold_shift_of_all_cells_V": {"mean": -0.508, "standard_error": 0.065, "cells": 121, "mean_from_the_stack_with_no_layer": -0.233}, "r2SCAN": {"vacuum_step_hafnia_less_silica_eV": 0.104, "slab_gap_eV": 0.879, "highest_filled_state_shares": {"O": 0.95, "Si": 0.0, "Hf": 0.05, "Gd": 0.0, "Ce": 0.0}, "lowest_empty_state_shares": {"O": 0.01, "Si": 0.0, "Hf": 0.0, "Gd": 0.0, "Ce": 0.99}, "threshold_shift_V": -1.648, "largest_force_left_eV_per_angstrom": 0.144, "dopants": {"Ce": {"effective_coordination_number": 4.78, "oxygen_bond_angstrom": 2.216, "share_of_its_oxygens_on_Si": 0.44, "share_of_its_oxygens_on_Hf": 0.48}, "Gd": {"effective_coordination_number": 6.45, "oxygen_bond_angstrom": 2.334, "share_of_its_oxygens_on_Si": 0.43, "share_of_its_oxygens_on_Hf": 0.43}}, "Si_O_Si_bridges": 41, "oxygens_on_one_Si": 14, "O_O_bonds": 0}, "structure_from_the_learned_potentials": {"cell_angstrom": [10.5, 10.5, 29.0], "elements": "O Si Si Si O O O Si O O O O O O O Si O O Si Si O O Si O O Si O O Si O Si O Si O Si O O O Si O O O O O Si Si O O O Si O O O O Si O O Si O O O O O Si O Si O Si Si Si O O O O O Hf O Hf O O Hf Hf Hf Hf Hf O O O Hf O O O O Hf O Hf O O O O O O O O O O O O O Hf O Hf Hf O Hf Hf O O O O Hf Hf O O O Hf O O Hf O Hf Hf Hf O O O Hf O O O O Hf O O Gd O Ce O Ce O O O O O Ce O Ce Ce O O O Gd O Ce O O O", "tags": "11101010011010101100010010001110100001111110111101101010100001010011101011112111111121212122222122121222122212212221111121112221112222112212212111111111111111111111111", "positions_angstrom": [[5.129, 4.204, 14.512], [6.403, 9.79, 10.146], [0.153, 8.263, 11.719], [6.634, 8.382, 7.28], [5.666, 1.254, 12.334], [3.826, 2.789, 8.595], [6.853, 0.872, 10.071], [9.465, 2.589, 8.048], [0.504, 2.255, 7.584], [0.806, 4.093, 16.075], [10.357, 6.718, 11.061], [0.215, 10.23, 7.541], [7.172, 8.954, 11.287], [9.564, 5.928, 5.86], [4.829, 9.887, 10.654], [0.152, 10.073, 5.906], [10.05, 3.871, 11.757], [5.61, 3.274, 10.553], [8.408, 1.641, 5.611], [4.251, 2.934, 7.055], [5.741, 6.997, 7.282], [1.389, 8.573, 12.684], [5.97, 5.375, 7.203], [7.142, 5.053, 6.139], [6.814, 5.491, 11.262], [5.689, 0.572, 5.873], [8.088, 7.968, 6.737], [10.138, 7.206, 8.171], [9.386, 2.47, 11.278], [0.558, 8.76, 10.179], [5.868, 4.837, 10.153], [8.391, 1.663, 7.246], [2.849, 2.446, 9.851], [6.766, 9.087, 8.722], [2.854, 0.858, 5.919], [1.548, 0.157, 5.246], [4.211, 0.313, 5.203], [1.602, 1.388, 9.641], [0.485, 7.213, 9.561], [1.052, 6.784, 16.405], [4.419, 5.556, 9.868], [9.348, 8.594, 12.593], [2.307, 3.91, 10.383], [4.683, 4.481, 6.756], [7.706, 8.666, 12.795], [2.59, 9.142, 13.618], [3.71, 8.013, 13.757], [9.366, 2.336, 9.65], [3.076, 2.492, 5.994], [1.05, 2.603, 15.433], [1.898, 6.397, 9.45], [6.43, 4.784, 8.638], [7.388, 9.867, 13.817], [9.149, 4.119, 7.651], [1.044, 5.546, 15.365], [2.651, 0.53, 7.529], [2.493, 5.444, 14.62], [9.586, 7.378, 6.637], [9.504, 0.503, 5.212], [8.792, 3.213, 5.212], [6.974, 1.133, 5.022], [3.552, 1.713, 11.079], [6.045, 9.573, 6.367], [4.319, 0.482, 11.772], [5.433, 1.809, 6.909], [8.686, 4.574, 6.157], [7.794, 2.718, 11.768], [6.459, 2.05, 11.136], [2.908, 5.497, 10.398], [1.196, 0.878, 8.163], [6.884, 5.276, 18.057], [10.424, 8.464, 5.74], [10.186, 5.437, 18.351], [6.654, 2.684, 18.288], [1.424, 2.646, 20.343], [10.273, 9.347, 19.856], [10.239, 1.276, 22.163], [3.254, 4.067, 19.867], [7.206, 7.284, 13.496], [8.465, 7.882, 20.245], [5.031, 1.421, 18.643], [10.17, 3.964, 19.838], [1.486, 1.455, 18.629], [6.73, 9.294, 19.788], [6.739, 5.055, 23.551], [5.04, 5.166, 19.903], [4.99, 9.007, 23.916], [5.079, 2.653, 20.338], [4.991, 7.639, 22.445], [0.035, 5.617, 14.048], [3.235, 3.805, 21.965], [6.739, 6.523, 22.157], [10.242, 3.804, 21.968], [10.239, 5.054, 23.554], [3.237, 1.276, 22.16], [6.818, 4.007, 19.854], [4.986, 3.758, 23.916], [1.492, 9.004, 23.917], [6.656, 7.877, 18.294], [10.238, 6.524, 22.161], [8.444, 5.217, 20.109], [1.491, 3.757, 23.928], [1.488, 0.946, 23.978], [8.489, 0.95, 23.977], [1.843, 1.657, 16.496], [8.485, 6.202, 23.975], [6.746, 3.802, 21.968], [4.99, 0.948, 23.97], [8.594, 7.505, 16.499], [4.99, 2.389, 22.444], [6.746, 9.052, 21.962], [3.503, 0.4, 16.101], [1.488, 7.638, 22.442], [1.488, 6.2, 23.975], [8.49, 7.641, 22.443], [1.503, 6.521, 18.599], [6.538, 10.488, 18.05], [0.072, 10.434, 17.98], [10.3, 2.564, 18.353], [1.525, 7.861, 20.28], [10.239, 10.301, 23.548], [3.272, 9.196, 19.819], [10.301, 7.946, 18.399], [4.973, 7.871, 20.245], [3.241, 6.524, 22.161], [6.741, 10.304, 23.547], [10.241, 9.053, 21.961], [8.47, 2.704, 20.313], [8.502, 6.592, 18.574], [8.529, 10.366, 19.751], [1.488, 2.391, 22.452], [8.491, 2.393, 22.45], [3.238, 10.3, 23.547], [8.494, 3.758, 23.926], [4.958, 9.585, 15.712], [1.829, 2.689, 14.038], [3.238, 5.053, 23.552], [6.743, 1.275, 22.157], [3.228, 7.852, 18.308], [4.991, 6.201, 23.978], [8.492, 9.007, 23.918], [4.902, 6.568, 18.396], [3.238, 9.052, 21.96], [1.56, 10.427, 20.027], [8.527, 1.212, 17.91], [3.308, 0.049, 18.03], [8.429, 5.327, 12.855], [5.237, 6.513, 16.255], [8.423, 1.388, 14.139], [4.958, 10.418, 20.055], [3.386, 10.403, 12.929], [7.492, 2.028, 15.901], [2.033, 9.694, 15.04], [3.192, 5.349, 18.193], [4.512, 6.166, 14.194], [1.493, 5.134, 20.079], [6.78, 8.78, 16.117], [10.352, 8.85, 16.358], [3.251, 2.547, 18.596], [10.11, 1.872, 15.223], [4.773, 1.864, 16.519], [1.488, 4.345, 12.774], [2.908, 5.809, 11.959], [6.239, 3.731, 16.195], [9.746, 1.24, 12.231], [8.681, 10.127, 16.118], [7.9, 4.107, 14.271]]}, "structure_after_r2SCAN": {"cell_angstrom": [10.5, 10.5, 29.0], "elements": "O Si Si Si O O O Si O O O O O O O Si O O Si Si O O Si O O Si O O Si O Si O Si O Si O O O Si O O O O O Si Si O O O Si O O O O Si O O Si O O O O O Si O Si O Si Si Si O O O O O Hf O Hf O O Hf Hf Hf Hf Hf O O O Hf O O O O Hf O Hf O O O O O O O O O O O O O Hf O Hf Hf O Hf Hf O O O O Hf Hf O O O Hf O O Hf O Hf Hf Hf O O O Hf O O O O Hf O O Gd O Ce O Ce O O O O O Ce O Ce Ce O O O Gd O Ce O O O", "tags": "11101010011010101100010010001110100001111110111101101010100001010011101011112111111121212122222122121222122212212221111121112221112222112212212111111111111111111111111", "positions_angstrom": [[5.36, 4.337, 14.261], [6.262, 9.772, 10.105], [0.052, 8.088, 11.666], [6.634, 8.382, 7.28], [5.523, 1.183, 12.303], [3.826, 2.789, 8.595], [6.913, 0.773, 10.158], [9.465, 2.589, 8.048], [0.504, 2.255, 7.584], [0.922, 4.025, 15.893], [10.517, 6.549, 10.955], [0.215, 10.23, 7.541], [6.779, 8.785, 11.266], [9.564, 5.928, 5.86], [4.662, 10.058, 10.43], [0.152, 10.073, 5.906], [9.964, 3.806, 11.791], [5.725, 3.198, 10.528], [8.408, 1.641, 5.611], [4.251, 2.934, 7.055], [5.741, 6.997, 7.282], [1.082, 8.546, 12.802], [5.97, 5.375, 7.203], [7.142, 5.053, 6.139], [6.897, 5.415, 11.252], [5.689, 0.572, 5.873], [8.088, 7.968, 6.737], [10.138, 7.206, 8.171], [9.375, 2.392, 11.271], [0.509, 8.712, 10.192], [5.921, 4.775, 10.162], [8.391, 1.663, 7.246], [2.789, 2.525, 9.807], [6.766, 9.087, 8.722], [2.854, 0.858, 5.919], [1.548, 0.157, 5.246], [4.211, 0.313, 5.203], [1.6, 1.392, 9.638], [0.566, 7.198, 9.493], [1.225, 6.719, 16.236], [4.471, 5.486, 9.887], [9.078, 8.163, 12.316], [2.21, 4.014, 10.192], [4.683, 4.481, 6.756], [7.494, 8.496, 12.678], [2.493, 9.104, 13.437], [3.642, 8.014, 13.356], [9.321, 2.348, 9.642], [3.076, 2.492, 5.994], [1.162, 2.519, 15.285], [2.031, 6.518, 9.271], [6.43, 4.784, 8.638], [7.436, 9.758, 13.653], [9.149, 4.119, 7.651], [1.146, 5.48, 15.207], [2.651, 0.53, 7.529], [2.572, 5.364, 14.431], [9.586, 7.378, 6.637], [9.504, 0.503, 5.212], [8.792, 3.213, 5.212], [6.974, 1.133, 5.022], [3.474, 1.931, 11.117], [6.045, 9.573, 6.367], [4.146, 0.558, 11.644], [5.433, 1.809, 6.909], [8.686, 4.574, 6.157], [7.804, 2.524, 11.901], [6.461, 1.95, 11.199], [2.925, 5.561, 10.28], [1.196, 0.878, 8.163], [7.01, 5.158, 17.775], [10.424, 8.464, 5.74], [10.332, 5.348, 18.114], [6.784, 2.57, 18.031], [1.582, 2.553, 20.078], [10.427, 9.243, 19.619], [10.385, 1.171, 21.883], [3.402, 3.966, 19.617], [6.964, 7.197, 13.497], [8.617, 7.778, 19.988], [5.175, 1.308, 18.413], [10.321, 3.872, 19.583], [1.653, 1.361, 18.402], [6.887, 9.187, 19.556], [6.885, 4.95, 23.272], [5.196, 5.054, 19.654], [5.136, 8.902, 23.636], [5.239, 2.545, 20.07], [5.136, 7.534, 22.166], [0.087, 5.627, 13.934], [3.381, 3.699, 21.686], [6.885, 6.417, 21.877], [10.388, 3.699, 21.689], [10.384, 4.948, 23.274], [3.383, 1.17, 21.88], [6.959, 3.898, 19.599], [5.132, 3.652, 23.636], [1.638, 8.898, 23.638], [6.817, 7.755, 18.096], [10.384, 6.418, 21.881], [8.573, 5.11, 19.832], [1.637, 3.651, 23.648], [1.634, 0.841, 23.698], [8.635, 0.845, 23.697], [2.024, 1.585, 16.294], [8.631, 6.096, 23.695], [6.892, 3.697, 21.688], [5.136, 0.843, 23.69], [8.727, 7.419, 16.278], [5.135, 2.284, 22.165], [6.892, 8.947, 21.683], [3.648, 0.313, 15.891], [1.634, 7.533, 22.163], [1.634, 6.095, 23.696], [8.636, 7.535, 22.164], [1.649, 6.427, 18.394], [6.651, 10.348, 17.781], [0.248, 10.327, 17.732], [10.492, 2.482, 18.106], [1.653, 7.773, 20.025], [10.385, 10.195, 23.269], [3.413, 9.118, 19.582], [10.432, 7.841, 18.171], [5.112, 7.771, 19.982], [3.387, 6.419, 21.881], [6.887, 10.198, 23.268], [10.387, 8.947, 21.682], [8.617, 2.595, 20.01], [8.643, 6.488, 18.333], [8.674, 10.241, 19.46], [1.634, 2.286, 22.172], [8.637, 2.288, 22.17], [3.384, 10.194, 23.268], [8.64, 3.653, 23.647], [5.044, 9.508, 15.375], [1.873, 2.587, 13.852], [3.384, 4.947, 23.272], [6.888, 1.169, 21.878], [3.352, 7.763, 18.093], [5.137, 6.095, 23.698], [8.638, 8.901, 23.639], [5.027, 6.503, 18.221], [3.384, 8.946, 21.681], [1.712, 10.329, 19.777], [8.692, 1.158, 17.68], [3.479, -0.056, 17.8], [8.445, 5.31, 12.912], [5.328, 6.631, 16.104], [8.609, 1.147, 14.035], [5.113, 10.311, 19.811], [3.105, 10.398, 12.647], [7.523, 1.848, 15.633], [2.118, 9.61, 14.933], [3.344, 5.265, 17.969], [4.556, 6.278, 14.108], [1.64, 5.028, 19.829], [6.866, 8.713, 15.974], [10.511, 8.757, 16.164], [3.416, 2.437, 18.364], [10.218, 1.779, 15.193], [4.902, 1.787, 16.28], [1.526, 4.293, 12.606], [2.837, 5.886, 11.821], [6.352, 3.629, 15.982], [9.862, 1.111, 12.089], [8.819, 10.017, 15.857], [8.071, 4.14, 14.406]]}, "run_times": ["melt and quench of 2 cells with the learned potential PET-MAD, 64 runs (167 atoms): 2,707 to 6,148 s each on 4 vCPUs (AMD EPYC, Intel Xeon).", "r²SCAN relaxation in VASP, 127 runs (167 atoms): 1,610 to 22,745 s each on 16 vCPUs (AMD EPYC, Intel Xeon).", "HSE06 single point in VASP, 4 runs (167 atoms): 1,684 to 2,945 s each on 16 vCPUs (AMD EPYC, Intel Xeon).", "r²SCAN relaxation in VASP, with no result as it passed its time limit: 24,004 s on 16 vCPUs (Intel Xeon)."]}